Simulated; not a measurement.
{"formula": "CoBe2", "space_group": "Cmcm", "property": "electric field gradients and quadrupole couplings", "method": {"name": "r²SCAN", "program": "dft", "known_error": "In our tests on 74 crystals, 83 quadrupole couplings of various elements lay typically 10% from the measured ones, and within 25% four times in five, though small ones can be far off."}, "notes": ["The gradients are for atoms at rest. Vzz is the tensor's principal value of largest size. A coupling is the size of eQVzz/h, for the isotope's tabulated quadrupole moment Q (Stone, IAEA, INDC(NDS)-0833, 2021). A site's number counts its element's sites in the structure's order.", "The remaining notes are on the crystal's structure and ground state.", "r²SCAN puts the magnetic metals Cr, Fe and Co too low in energy beside many of their compounds, so one that has been made can seem unstable, most of all where that element is among its competing phases."], "values": {"sites": {"Co": {"Vzz_1e21_V_per_m2": 2.24, "asymmetry": 0.04, "Vzz_axis": "along c", "isotope": "59Co", "quadrupole_coupling_size_MHz": 22.7, "highest_NQR_line_MHz": 4.86}, "Be1": {"Vzz_1e21_V_per_m2": 0.2, "asymmetry": 0.71, "isotope": "9Be", "quadrupole_coupling_size_MHz": 0.254, "highest_NQR_line_MHz": 0.137}, "Be2": {"Vzz_1e21_V_per_m2": -0.28, "asymmetry": 0.76, "isotope": "9Be", "quadrupole_coupling_size_MHz": 0.354, "highest_NQR_line_MHz": 0.193}}}, "structure": {"cell": {"a": 2.598, "b": 10.877, "c": 3.507}, "sites": [["Co", "4c", 0, 0.0943, 0.25], ["Be", "4c", 0, 0.4283, 0.25], ["Be", "4c", 0, 0.7605, 0.25]], "relaxed_in": "r²SCAN", "starting_structure": "a calculated one from the Alexandria database"}, "ground_state": {"method": "r²SCAN", "program": "dft", "energy_above_hull_meV_per_atom": 2, "magnetic_order": "none"}, "notes_on_the_results": {"notes": ["By Löwdin's projections, Co's d orbitals hold 7.93 electrons, and dxy + dx²−y² − (dxz + dyz)/2 − dz² is −0.01, with z along the axis of Vzz. These counts move charge from anions to cations, so they compare only between sites with like neighbours, and to about 0.03 electron. A positive imbalance makes Vzz more positive, but uneven p orbitals, which aren't counted, often outweigh it.", "At Be1 and Be2, a coarser mesh of k-points may change the gradient by up to a quarter, or by 0.04 × 10²¹ V/m² where it is small."]}, "run_times": {"this_property": ["r²SCAN single point with electric field gradients (6 atoms, 8,208 k-points): 12 s on 16 vCPUs (Intel Xeon).", "r²SCAN single point with electric field gradients (6 atoms, 3,456 k-points): 26 s on 4 vCPUs (Intel Xeon).", "r²SCAN single point (6 atoms, 1,750 k-points): 21 s on 4 vCPUs (Intel Xeon).", "Together these used 6.3 vCPU-minutes."]}}